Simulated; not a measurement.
{"fragment": "Cu(C2H5)", "formula": "CuC2H5", "face": "η₂-CuAl(001)", "about": "Part of a network of reactions for the thermal atomic layer deposition of CuAl on itself. The slab was cut from the crystal at rev-vdW-DF2's lattice (a = 12.064, b = 4.085, c = 6.914 Å), and is 11.3 Å thick, with its lowest 70% of atoms held and Al and Cu outermost. That cell is monoclinic, with β = 124.9°. In rev-vdW-DF2 it had the lowest surface energy of 43 endings of 6 low-index faces that aren't polar, each in its smallest cell, at chemical potentials midway between those of the film's equilibria with its two neighbouring solids. In rev-vdW-DF2's tests of this slab with Cl, CO and an adatom, a finer k-mesh than the energies' moved an energy of adsorption by up to 0.02 eV (1.6%), a wider cell (where the site was the same) by 0.01 eV (1.1%), and more held layers by 0.05 eV (3.6%), where the percentages are of those energies' mean size. The film is taken to be this form of the crystal, though it may grow in another, or be amorphous.", "method": "Plane-wave PAW DFT. rev-vdW-DF2 made the structures and vibrations, from starts that learned potentials proposed, and r²SCAN+rVV10, optB88-vdW and RPBE are single points on those structures. optB88-vdW is close kin to rev-vdW-DF2, so their agreement shows little, and RPBE has no dispersion, so it binds large fragments too weakly. A star marks what is adsorbed. Each fragment is alone in its cell on a clean face, where a film that grows is crowded and rough. Energies are electronic, with no zero-point energy unless they say so. The slab is Al60Cu55, with its lowest 80 atoms held, in a cell of 1.23 nm² by 30 Å, with a dipole correction. Its k-mesh is 2×2 shifted for structures and 3×3 shifted for energies, which are extrapolated from a Gaussian smearing of 0.2 eV. Each energy had a search for lower electronic states. rev-vdW-DF2's also tested for a magnet, and the other methods have spin only where it found one. Free molecules and solids were relaxed in rev-vdW-DF2 too, in cells and meshes of their own, and each method has one cutoff for them and the slab. Atoms count as bonded within 1.22 times the sum of their covalent radii plus 0.1 Å, and hollows of different stacking aren't told apart. Wavenumbers are with the slab held still, so by the reduced mass the stretch of a bond to one of its atoms is too low, by up to about half where that atom is much the lighter.", "search": "The learned potential PET-MAD relaxed 112 starts, which were made by docking it at random sites. It then tried 64 changes to the lowest. Another learned potential relaxed 144 more starts. DFT relaxed 4 of the proposed structures.", "known_errors": ["Against 9 binding energies of H, O and small molecules on Ru, Rh and Ir, derived from measurements, the mean absolute error was 0.33 eV (29% of the mean size) in rev-vdW-DF2, 0.49 (43%) in r²SCAN+rVV10, 0.33 (29%) in optB88-vdW and 0.29 (25%) in RPBE. In rev-vdW-DF2, all of them were too strong. RPBE's error is mostly that of NH₃ and two alkanes, which it binds too weakly or not at all. In rev-vdW-DF2, 7 differences between them of over 0.2 eV (0.61 on average) were 25% off, and 100% had the right sign. So rev-vdW-DF2 missed our pass mark (0.2 eV and 25%, with differences under 50% off and 85% right in sign). Trends between faces are barely tested. No measured case had a halogen, a precursor or a large ligand, or was on Mo or a compound.", "In all 26 whole reactions that were checked against tabulated enthalpies (of metal halides, carbonyls and RuO₄), all four methods put the way from the gaseous precursor to the film too far uphill, by a mean 1.6 to 1.9 eV a molecule (47% to 57% of the mean size). Their spread doesn't show this error, and how it's shared among the steps is unknown.", "A random 75 early fragments were searched again, about three times as hard and from another seed. In rev-vdW-DF2 that found a state over 0.1 eV lower (3% of a mean formation energy) in 6 of them, by at most 0.8 eV. The larger ones among them had had about 50 to 65 starts on PET-MAD, where later ones have 112."], "formation_energy_eV": {"reaction": "Cu(solid) + 2 CH4(g) → Cu(C2H5)* + 1.5 H2(g)", "rev-vdW-DF2": 1.14, "r²SCAN+rVV10": 1.32, "optB88-vdW": 1.08, "RPBE": 1.67, "range": "0.59 eV, 45% of their mean size (0.24 eV without RPBE)", "signs": "agree"}, "in_rev-vdW-DF2": {"bonded": "Cu to 3 Al and 2 Cu; C to 1 Al", "bonds_to_the_slab_Å": {"Cu1–Al(s)": [2.46, 2.47, 2.48], "Cu1–Cu(s)": [2.49, 2.5], "C2–Al(s)": [2.17]}, "own_bonds_Å": {"Cu1–C2": 2.11, "C2–H3": 1.12, "C2–H4": 1.11, "C2–C5": 1.53, "C5–H6": 1.1, "C5–H7": 1.1, "C5–H8": 1.1}, "bader_charge_e": -1.02, "bader_charges_e": {"Cu1": -0.42, "C2": -0.6, "H3": -0.01, "H4": 0.01, "C5": 0.03, "H6": -0.01, "H7": -0.01, "H8": -0.01}, "work_function_eV": {"clean": 4.09, "with_it": 3.99}, "d_band_centre_of_the_bonded_atoms_when_clean_eV": -3.59, "largest_move_of_a_slab_atom_Å": 0.48, "wavenumbers_cm-1": "63 84 121 128 139 173 224 247 388 477 873 935 986 1155 1187 1356 1362 1429 1436 2735 2909 2913 2964 2986", "poses_and_their_eV_above_it_on_the_structures_mesh": [["Cu to 3 Al and 2 Cu; C to 1 Al", 0.0], ["Cu to 3 Al and 2 Cu; C to 1 Al", 0.13], ["Cu to 3 Al and 2 Cu; C to 1 Al", 0.14], ["Cu to 3 Al and 2 Cu; C to 1 Al", 0.17]], "structure_Å": "Cu1 0.00 0.00 1.17; C2 0.88 1.50 2.36; H3 0.07 0.94 2.90; H4 0.55 2.54 2.52; C5 2.22 1.23 3.05; H6 2.18 1.43 4.13; H7 2.54 0.18 2.91; H8 3.02 1.86 2.63; Cu(s) -0.04 -0.06 -1.32; Al(s) 1.16 1.97 0.26; Cu(s) -1.13 -1.91 0.02; Al(s) -2.20 0.37 0.09; Al(s) 1.39 -1.75 0.11"}, "run_times": ["a search for a fragment's poses with the learned potential PET-MAD (123 atoms): 1,081 s on 16 vCPUs (AMD EPYC).", "relaxations with a learned potential, and not DFT (123 atoms): 32 s on one shared H100.", "rev-vdW-DF2 relaxation of a slab, 5 runs (115 to 123 atoms): 109 to 415 s each on 16 vCPUs (AMD EPYC, Intel Xeon).", "rev-vdW-DF2 single point on a slab, with a search for lower electronic states, 3 runs (115 to 123 atoms): 36 to 521 s each on 16 vCPUs (AMD EPYC).", "r²SCAN+rVV10 single point on a slab, with a search for lower electronic states, 2 runs (115 to 123 atoms): 228 to 474 s each on 16 vCPUs (AMD EPYC, Intel Xeon).", "optB88-vdW single point on a slab, with a search for lower electronic states, 2 runs (115 to 123 atoms): 81 to 135 s each on 16 vCPUs (AMD EPYC, Intel Xeon).", "RPBE single point on a slab, with a search for lower electronic states, 2 runs (115 to 123 atoms): 85 to 236 s each on 16 vCPUs (AMD EPYC, Intel Xeon).", "rev-vdW-DF2 force constants of an adsorbate by finite differences in the DFT code, 2 runs (123 atoms): 597 to 829 s each on 16 vCPUs (AMD EPYC, Intel Xeon)."]}